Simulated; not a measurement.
{"molecule": "PCl2(NHMe)", "what": "The cross section and rate for the ionisation of dichloro(methylamino)phosphine by electrons, with its polarisability, in the gas", "formula": "CH4Cl2NP", "ligands": {"NHMe": "methylamido"}, "about": "Each species is calculated as one molecule in vacuum, in its lowest form found. Molecules are chosen to fill series, and some have never been made.", "series": ["The ions of MCl2(NHMe), in the gas", "The ions of P(NHMe)X2, in the gas", "The ions of PCl2X, in the gas", "The ions of PCl₃₋ₙ(NHMe)ₙ, in the gas"], "method": {"structure": "The lowest form found of the neutral, a singlet, from starts that the learned potential OrbMol-v2 proposed. It was relaxed in ωB97X-D3(BJ), in PySCF.", "cross_section": "The binary-encounter-Bethe (BEB) model of Kim and Rudd (Phys. Rev. A 50, 3954), a formula with no fitted constant, on the binding and kinetic energies of Hartree–Fock orbitals from PySCF 2.15.1. Those are in def2-TZVP. The level with the largest share (94%) of the orbital that ωB97X-D3(BJ)'s ion lacks is moved to ωB97M-V's vertical ionisation energy, as is any that lies above that, and the others keep Hartree–Fock's energies, which are often too deep. The rates depend strongly on those levels, so they're rougher than the peak. It's the total over all the ions that a collision gives, but leaves out excitation followed by autoionisation. Orbitals of like energies are listed together. Atoms beyond Ne have that basis uncontracted, and SBKJC core potentials, after Huo and Kim (Chem. Phys. Lett. 319, 576). Ionisation from those cores is left out.", "on_G₀W₀'s_levels": "The same sum, on ωB97X-D3(BJ)'s orbitals in that basis, with their binding energies from PySCF's G₀W₀ (density-fitted, by analytic continuation), and with no level moved. Each estimates a band of the photoelectron spectrum, without spin–orbit coupling, though beyond about 20 eV a real band often breaks up into satellites. Levels that DFT puts deeper than 40 eV only keep DFT's energies, and are marked so. A level's make-up is Löwdin's, in the free atoms' orbitals.", "dipole_and_polarisability": "ωB97M-V without its VV10 term, in PySCF, with all electrons in x2c-TZVPPall and diffuse functions. The polarisability is the electronic part alone, from the dipole in small static fields."}, "checks_against_measurements": ["On 13 measured peak cross sections of main-group molecules (etchants, CO2 and halides of Si, Ga, Ge and Sn), BEB on Hartree–Fock's levels is off by a mean of 1.54 Å² (20.6%), and it misses the limits that were set beforehand (20% in values, 50% in their differences, and 85% of those with the right sign). Its mean signed error is -9.8%, and its largest is 3.71 Å². Its differences between related molecules are 38% off, and 10 of the 11 that are clearly not zero have the right sign. On those 13, BEB on G₀W₀'s levels is off by 22.7%, and misses the limits too. On 7 more (alcohols, oxides of nitrogen and C2H2), which are too few to judge, the two are off by 12.5% and 20.6%, or 16.1% and 19.5% with a rough value for SiMe4.", "The rates, and the cross sections away from the peak, aren't checked.", "On 240 measured photoelectron bands up to 20 eV, of 50 small closed-shell molecules with no metal (matched in order), G₀W₀ is off by a mean of 0.24 eV (1.6%) and at most 1.0 eV, which passes the limit of 3% that was set beforehand. On 58 measured first bands of closed shells, many with heavy atoms, G₀W₀ is off by a mean of 0.15 eV (1.3%) and at most 0.5 eV, which passes the limit of 3% that was set beforehand. Radicals' aren't checked.", "On 16 measured polarisabilities (of hydrides, halides, three metallocenes and OsO4), ωB97M-V is off by a mean of 0.31 Å³ (3.6%), which passes the limit of 6% that was set beforehand, as do its trends. It had no case like this one, so this counts as unchecked."], "vertical_ionisation_energy_eV": {"ωB97M-V": 9.88, "PBE0-D3(BJ)": 9.69, "r²SCAN-D4": 9.49, "B2GP-PLYP-D3(BJ)": 9.8, "CCSD(T)": 9.92}, "Hartree–Fock_orbitals_[binding_eV,kinetic_eV,electrons]": [[10.4, 23.2, 2, "moved to the ionisation energy"], [11.3, 39.4, 2], [12.0, 25.6, 2], [12.7, 24.8, 2], [13.1, 24.4, 2], [14.0, 21.9, 2], [15.0, 28.9, 2], [15.3, 23.7, 2], [16.9, 31.0, 2], [17.1, 27.5, 2], [18.4, 30.8, 2], [21.5, 25.9, 2], [25.8, 35.5, 2], [29.4, 15.0, 2], [30.6, 17.4, 2], [33.7, 42.1, 2], [306.7, 435.9, 2], [424.1, 601.8, 2]], "BEB_cross_section_Å²": {"10 eV": 0.018, "12 eV": 0.414, "15 eV": 1.84, "20 eV": 5.02, "30 eV": 9.59, "50 eV": 13.4, "70 eV": 14.1, "100 eV": 13.6, "200 eV": 10.6, "500 eV": 6.16, "1000 eV": 3.7}, "its_peak": {"eV": 72, "Å²": 14.1}, "BEB_rate_coefficient_for_Maxwellian_electrons_m³_per_s": {"kT = 2 eV": {"value": 2.9e-16, "with_the_methods'_highest_and_lowest_ionisation_energies": [2.9e-16, 3.3e-16]}, "kT = 3 eV": {"value": 2.6e-15, "with_the_methods'_highest_and_lowest_ionisation_energies": [2.5e-15, 2.8e-15]}, "kT = 5 eV": {"value": 1.8e-14, "with_the_methods'_highest_and_lowest_ionisation_energies": [1.8e-14, 1.9e-14]}, "kT = 10 eV": {"value": 9.6e-14, "with_the_methods'_highest_and_lowest_ionisation_energies": [9.5e-14, 9.8e-14]}}, "on_G₀W₀'s_levels": {"G₀W₀_levels_[binding_eV,kinetic_eV,electrons,make-up]": [[10.0, 24.3, 2, "41% Cl 3p, 34% P 3p"], [10.3, 40.3, 2, "61% N 2p, 25% Cl 3p"], [11.3, 25.9, 2, "96% Cl 3p"], [11.9, 25.0, 2, "90% Cl 3p"], [12.2, 24.8, 2, "91% Cl 3p"], [13.1, 22.4, 2, "64% Cl 3p"], [14.2, 29.3, 2, "33% C 2p, 30% H 1s"], [14.4, 23.6, 2, "54% Cl 3p"], [15.7, 28.1, 2, "35% C 2p, 24% N 2p"], [15.9, 30.6, 2, "25% N 2p, 24% C 2p"], [17.0, 31.5, 2, "31% N 2p, 24% C 2p"], [19.6, 26.5, 2, "30% N 2p, 21% P 3s"], [23.0, 35.9, 2, "33% C 2s, 27% H 1s"], [24.8, 15.1, 2, "88% Cl 3s"], [26.0, 19.2, 2, "65% Cl 3s"], [28.9, 40.9, 2, "46% N 2s"], [280.6, 435.5, 2, "99% C 1s", "DFT's"], [392.9, 601.3, 2, "100% N 1s", "DFT's"]], "BEB_cross_section_Å²": {"12 eV": 0.584, "15 eV": 2.48, "20 eV": 6.14, "30 eV": 11.2, "50 eV": 15.2, "70 eV": 15.8, "100 eV": 15.2, "200 eV": 11.7, "500 eV": 6.73, "1000 eV": 4.04}, "its_peak": {"eV": 69, "Å²": 15.8}, "BEB_rate_coefficient_for_Maxwellian_electrons_m³_per_s": {"kT = 2 eV": 3.8e-16, "kT = 3 eV": 3.3e-15, "kT = 5 eV": 2.2e-14, "kT = 10 eV": 1.1e-13}, "agreement": "Its first level, at 10.02 eV, is 1% above ωB97M-V's vertical ionisation energy. Its peak is 12% above that on Hartree–Fock's levels, and its rate at kT = 3 eV is 28% above theirs."}, "in_ωB97M-V": {"dipole_moment_D": 3.02, "mean_polarisability_Å³": 11.3}, "atoms_in_ωB97X-D3(BJ)_Å": "P 0.000 0.000 0.000; Cl 0.080 1.868 0.911; Cl 1.779 -0.721 0.753; C 1.525 1.192 -1.996; N 0.437 0.325 -1.562; H 1.253 2.250 -1.933; H 1.798 0.948 -3.024; H 2.392 1.018 -1.360; H -0.325 0.216 -2.214", "run_times": ["ωB97X-D3(BJ) relaxations of a neutral species, with its vibrations, and its single points in four functionals and with spin–orbit coupling, and its ions at that structure, its Hartree–Fock orbitals and its dipole in small fields, in PySCF (9 atoms): 505 s on 4 vCPUs (AMD EPYC).", "ωB97X-D3(BJ) single points of a neutral and its cation, with the neutral's Hartree–Fock orbitals and G0W0 levels, in PySCF (9 atoms): 65 s on 4 vCPUs (Intel Xeon)."]}